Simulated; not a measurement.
{"formula": "UAuGe", "space_group": "P6_3/mmc", "property": "Bader charges", "method": {"name": "r²SCAN, with Bader's analysis of the density", "program": "our DFT code", "known_error": "In our tests on over 100 crystals, our DFT code's and VASP's mean charges of an element differed by 0.01 e in the median, and by about 0.3 e at most, in perchlorates, where our DFT code's match a calculation with all the electrons."}, "notes": ["Sites are numbered by element in the order of the structure's list, and are given only where an element's atoms differ by 0.05 e or more.", "A Bader charge is not an oxidation state: in a salt it's usually smaller, and in an alloy it also counts how the atoms share the space.", "Our own script averages the atoms' charges, and gives any maximum of the density on a bond between two like atoms of a non-metal or metalloid to those atoms.", "Electrons between the atoms, as in an electride, count as an atom's unless the density has a maximum there.", "The values leave out spin–orbit coupling.", "The remaining notes are on the crystal's structure and ground state.", "A partly filled 5f shell has several states in r²SCAN, and a calculation can end in one that is up to 0.1 eV per atom above the lowest, with another gap and another ranking of the magnetic orders. In our tests, r²SCAN's volumes for metals with moments on uranium ran from 4% too small to 7% too large.", "DFT can miss strong correlation in the 5f bands of uranium, so the real states at the Fermi level may be quite different.", "r²SCAN can give a metal moments that are too large, or that the real one lacks, and can choose the wrong order."], "caution": "The crystal's structure or ground state is in some doubt; see the notes after the results.", "structure": {"cell": {"a": 4.408, "c": 15.803}, "sites": [["U", "2a", 0, 0, 0], ["U", "2b", 0, 0, 0.25], ["Au", "4f", "1/3", "2/3", 0.1407], ["Ge", "4f", "1/3", "2/3", 0.6119]], "relaxed_in": "r²SCAN", "starting_structure": "a measured one from the Crystallography Open Database"}, "values": {"mean_charges_e": {"U": 1.65, "Au": -1.14, "Ge": -0.51}, "charges_of_unlike_sites_e": {"U1": 1.59, "U2": 1.7}, "mean_basin_volumes_Å3": {"U": 21.8, "Au": 23.9, "Ge": 20.7}}, "ground_state": {"method": "r²SCAN", "program": "our DFT code", "energy_above_hull_meV_per_atom": 0, "magnetic_order": "antiferromagnetic"}, "notes_on_the_results": {"notes": ["The remaining notes are on the crystal's structure and ground state.", "Learned potentials relaxed some other structures of this formula and put them higher, and DFT didn't calculate them, so one may still be lower.", "The ground state's moments on uranium are the spins alone, without the orbital moments that spin–orbit coupling brings. The real moments on uranium, and their order, may be quite different, and in many such metals they vanish.", "In its magnetic order, a distortion strains the crystal by up to 0.2% and shifts atoms by up to 0.02 Å, which is averaged out in the structure that is given."]}, "run_times": {"this_property": ["Our DFT code, r²SCAN single point with Bader charges (24 atoms, 180 k-points, spin-polarised): 8.6 min on 16 vCPUs (Intel Xeon)."]}}